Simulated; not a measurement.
{"material": "amorphous SiO₂/largely crystalline HfO₂ with an oxide layer of 50% Ba and 50% Yb", "family": "dipole layers between amorphous silica and largely crystalline hafnia", "design": {"dopant": "Ba", "codopant": "Yb", "share": 50}, "added_cations_1e14_per_cm2": {"Ba": 3.63, "Yb": 3.63}, "method": "Learned potentials made this structure. NEP89 quenched the two films, and PET-MAD relaxed them, and then, with every mass set to 25 u, melted the middle of the stack at 5000 K, held it at 3200 K for 4.5 ps, cooled it to 1400 K in 9 ps and then to 100 K, and relaxed it. r²SCAN in VASP at 420 eV (PAW, Γ point, dipole correction) then relaxed it for up to 12 steps, towards 0.12 eV/Å. Atoms tagged 0 stayed where the potentials put them, and those tagged 2 moved as one body. A threshold shift is the vacuum step of a blank, which is the same stack with a layer of HfO₂, less this stack's. The learned potential is poor for open 4f shells, so it melted Lu in place of Yb, and only the DFT relaxation tells the two apart. There Yb is trivalent, with its 4f electrons held in the core, so their levels are left out of the gap. Our DFT code has no PAW file of Eu, Gd or Yb with 4f in the core, so VASP calculated these cells. The undoped ones are our DFT code's.", "check_against_measurements": "This method missed its check: for six elements, differences between mean shifts were 0.32 V off, where 0.25 was allowed and predicting no change gives 0.44. That supports a large change's direction, and not its size. The other quantities are unchecked. No measured shift was compared for Ba. No measured shift was compared for Yb.", "limits": "There is no silicon channel, gate metal or fixed charge, and the layer was put at the interface by hand. The potentials have no explicit long-range electrostatics. PET-MAD's energies favour large dipoles more than r²SCAN's do, so it probably exaggerates differences between layers. The slab's free faces can set its gap. The melt's height is fixed by an assumed volume for each oxide, which the added thickness mostly repeats.", "note": "This is one small glass. Its step scatters from glass to glass by 0.6 to 1.2 V, depending on the layer, so only the mean of many is a prediction. A state's shares are of its weight inside VASP's PAW spheres, and another division would give other shares.", "zero_of_the_shifts": "The blank only adds HfO₂ to HfO₂, which should shift nothing, yet its vacuum step lies 0.26 ± 0.05 V from that of the stack with no layer, for an unknown cause. So the zero of these shifts is unsure by about that much, and those from the blank were mostly more negative than the measured ones.", "threshold_shift_of_all_cells_V": {"mean": -0.922, "standard_error": 0.08, "cells": 127, "mean_from_the_stack_with_no_layer": -0.654}, "r2SCAN": {"vacuum_step_hafnia_less_silica_eV": -0.868, "slab_gap_eV": 4.354, "highest_filled_state_shares": {"O": 0.96, "Si": 0.01, "Hf": 0.0, "Ba": 0.0, "Yb": 0.03}, "lowest_empty_state_shares": {"O": 0.14, "Si": 0.0, "Hf": 0.86, "Ba": 0.0, "Yb": 0.0}, "threshold_shift_V": -0.098, "largest_force_left_eV_per_angstrom": 0.073, "dopants": {"Ba": {"effective_coordination_number": 5.29, "oxygen_bond_angstrom": 2.716, "share_of_its_oxygens_on_Si": 0.74, "share_of_its_oxygens_on_Hf": 0.32}, "Yb": {"effective_coordination_number": 5.4, "oxygen_bond_angstrom": 2.22, "share_of_its_oxygens_on_Si": 0.86, "share_of_its_oxygens_on_Hf": 0.24}}, "Si_O_Si_bridges": 39, "oxygens_on_one_Si": 19, "O_O_bonds": 0}, "HSE06_on_that_structure": {"slab_gap_eV": 5.517}, "structure_from_the_learned_potentials": {"cell_angstrom": [10.5, 10.5, 29.0], "elements": "O Si Si Si O O O Si O O O O O O O Si O O Si Si O O Si O O Si O O Si O Si O Si O Si O O O Si O O O O O Si Si O O O Si O O O O Si O O Si O O O O O Si O Si O Si Si Si O O O O Hf O O O Hf Hf O Hf O Hf Hf O O Hf O O O O Hf O O O O Hf Hf O O O Hf O O Hf O O O O Hf O Hf Hf O O Hf Hf Hf O O O O O O O O O Hf O O Hf Hf Hf Hf O O O O Hf O O O O O Ba Yb O Yb Ba O O Yb Ba O Yb O O Ba O O O", "tags": "000101011001010100111011011100010111100000010000100101010111101011000101121212111112222212121112122222221121222112121211212212111121221211222111111111111111111111", "positions_angstrom": [[7.743, 0.365, 5.414], [9.655, 6.299, 8.033], [7.18, 1.645, 6.289], [4.626, 7.795, 10.833], [1.966, 5.513, 5.616], [2.74, 3.7, 9.598], [10.245, 7.582, 7.248], [2.31, 9.301, 10.161], [1.702, 2.832, 12.01], [6.762, 8.245, 5.22], [7.498, 1.3, 7.867], [8.62, 8.314, 11.306], [8.402, 5.485, 7.382], [5.983, 3.386, 13.678], [0.429, 5.288, 7.955], [8.505, 9.861, 10.963], [3.124, 0.401, 6.641], [3.268, 7.054, 7.379], [9.114, 6.809, 11.117], [2.637, 3.91, 11.187], [3.882, 9.232, 10.521], [9.973, 4.476, 5.663], [1.9, 6.804, 11.961], [0.968, 0.373, 20.2], [5.882, 6.712, 7.207], [8.425, 7.127, 15.265], [1.952, 6.756, 13.583], [7.228, 10.191, 9.966], [1.796, 0.036, 7.511], [5.55, 1.588, 6.09], [4.544, 6.226, 7.965], [10.469, 6.615, 12.016], [3.195, 3.532, 8.057], [9.277, 6.585, 9.54], [0.513, 2.875, 13.218], [0.685, 1.34, 13.662], [1.887, 5.292, 11.337], [1.057, 1.199, 8.405], [6.973, 10.341, 8.416], [4.412, 6.795, 5.08], [4.245, 4.676, 7.583], [9.366, 8.758, 5.228], [4.045, 2.17, 8.166], [3.617, 6.965, 11.793], [7.913, 9.271, 5.809], [8.308, 4.665, 5.985], [7.144, 5.593, 5.182], [2.264, 9.379, 8.556], [4.77, 6.777, 9.503], [2.872, 6.86, 5.801], [5.365, 10.351, 8.058], [1.559, 8.096, 10.916], [7.734, 9.245, 7.458], [1.714, 0.263, 10.755], [6.051, 6.814, 5.595], [10.14, 2.299, 10.362], [7.751, 3.126, 5.959], [4.696, 2.64, 13.117], [3.387, 2.428, 14.13], [4.391, 0.76, 18.76], [7.854, 5.632, 14.9], [1.903, 3.441, 7.045], [9.476, 3.264, 12.868], [0.908, 4.65, 6.522], [0.805, 4.124, 14.264], [3.414, 8.902, 15.183], [0.64, 10.018, 6.54], [0.274, 8.526, 6.048], [4.538, 0.976, 7.208], [0.364, 1.006, 9.887], [1.712, 7.989, 5.41], [5.909, 8.145, 11.717], [0.933, 7.59, 20.179], [2.272, 5.824, 22.098], [5.495, 0.403, 16.889], [10.245, 2.329, 21.892], [6.694, 0.396, 15.341], [2.273, 9.325, 22.101], [5.257, 2.315, 19.71], [2.005, 7.818, 18.351], [0.548, 9.371, 18.039], [10.121, 5.762, 19.77], [8.736, 0.236, 19.744], [3.739, 9.324, 23.499], [6.403, 0.581, 22.397], [7.518, 2.332, 22.099], [4.99, 5.83, 21.914], [6.403, 7.578, 22.397], [4.801, 2.306, 16.606], [5.034, 0.578, 23.871], [3.874, 10.139, 16.167], [7.849, 4.081, 23.915], [10.041, 9.326, 19.872], [3.366, 6.27, 18.822], [1.106, 4.39, 20.181], [7.516, 9.33, 22.102], [6.191, 0.618, 20.425], [3.738, 2.323, 23.499], [8.995, 2.329, 23.479], [10.288, 7.579, 23.846], [7.847, 0.582, 23.914], [10.244, 5.828, 21.892], [3.737, 5.824, 23.496], [4.99, 9.329, 21.916], [8.875, 7.526, 19.556], [2.286, 4.503, 18.561], [2.59, 7.573, 23.915], [3.247, 8.938, 19.269], [2.591, 4.074, 23.914], [5.034, 7.575, 23.872], [1.159, 0.574, 22.38], [2.528, 7.863, 16.211], [0.998, 1.02, 18.25], [1.158, 4.074, 22.377], [9.849, 2.052, 18.106], [2.59, 0.573, 23.92], [5.112, 5.638, 19.755], [8.995, 5.828, 23.479], [8.553, 2.261, 19.562], [0.809, 5.998, 17.997], [10.289, 4.076, 23.848], [8.915, 4.276, 19.506], [10.286, 0.578, 23.847], [5.034, 4.077, 23.873], [6.283, 5.902, 18.164], [4.991, 2.331, 21.916], [7.846, 8.216, 14.229], [4.825, 1.096, 12.59], [4.996, 9.55, 19.801], [5.961, 7.614, 20.19], [2.273, 2.322, 22.101], [7.226, 7.592, 18.415], [1.158, 7.575, 22.377], [8.994, 9.328, 23.479], [2.893, 2.445, 16.12], [7.517, 5.829, 22.1], [8.258, 7.671, 16.758], [6.312, 4.052, 20.342], [7.848, 7.578, 23.914], [6.403, 4.08, 22.398], [10.244, 9.328, 21.892], [3.988, 3.916, 19.496], [6.89, 2.192, 18.438], [2.586, 4.412, 16.465], [2.287, 2.51, 18.187], [7.161, 3.337, 16.02], [9.533, 5.307, 13.438], [10.045, 6.874, 15.036], [2.591, 0.717, 12.81], [10.386, 9.801, 15.002], [4.78, 8.372, 14.505], [2.401, 9.573, 14.08], [6.437, 9.686, 13.499], [7.838, 2.751, 11.067], [8.104, 0.16, 12.299], [1.5, 5.98, 15.402], [8.135, 5.699, 11.805], [4.112, 3.668, 11.897], [5.645, 6.13, 13.321], [1.467, 1.023, 16.284], [6.142, 9.283, 18.102], [9.813, 10.25, 10.053]]}, "structure_after_r2SCAN": {"cell_angstrom": [10.5, 10.5, 29.0], "elements": "O Si Si Si O O O Si O O O O O O O Si O O Si Si O O Si O O Si O O Si O Si O Si O Si O O O Si O O O O O Si Si O O O Si O O O O Si O O Si O O O O O Si O Si O Si Si Si O O O O Hf O O O Hf Hf O Hf O Hf Hf O O Hf O O O O Hf O O O O Hf Hf O O O Hf O O Hf O O O O Hf O Hf Hf O O Hf Hf Hf O O O O O O O O O Hf O O Hf Hf Hf Hf O O O O Hf O O O O O Ba Yb O Yb Ba O O Yb Ba O Yb O O Ba O O O", "tags": "000101011001010100111011011100010111100000010000100101010111101011000101121212111112222212121112122222221121222112121211212212111121221211222111111111111111111111", "positions_angstrom": [[7.743, 0.365, 5.414], [9.655, 6.299, 8.033], [7.18, 1.645, 6.289], [4.688, 7.812, 10.829], [1.966, 5.513, 5.616], [2.706, 3.666, 9.585], [10.245, 7.582, 7.248], [2.377, 9.334, 10.16], [1.746, 2.907, 12.078], [6.762, 8.245, 5.22], [7.498, 1.3, 7.867], [8.723, 8.347, 11.311], [8.402, 5.485, 7.382], [6.158, 3.358, 13.478], [0.429, 5.288, 7.955], [8.551, 9.882, 10.946], [3.124, 0.401, 6.641], [3.268, 7.054, 7.379], [9.186, 6.833, 11.117], [2.679, 3.918, 11.172], [3.957, 9.251, 10.476], [9.973, 4.476, 5.663], [1.977, 6.838, 11.965], [1.292, 0.57, 20.152], [5.882, 6.712, 7.207], [8.539, 7.202, 15.239], [1.978, 6.751, 13.587], [7.265, 10.158, 9.95], [1.796, 0.036, 7.511], [5.55, 1.588, 6.09], [4.544, 6.226, 7.965], [10.575, 6.61, 11.948], [3.195, 3.532, 8.057], [9.277, 6.602, 9.532], [0.605, 2.901, 13.325], [0.796, 1.36, 13.732], [2.034, 5.35, 11.287], [1.057, 1.199, 8.405], [6.973, 10.341, 8.416], [4.412, 6.795, 5.08], [4.245, 4.676, 7.583], [9.366, 8.758, 5.228], [4.045, 2.17, 8.166], [3.695, 7.037, 11.847], [7.913, 9.271, 5.809], [8.308, 4.665, 5.985], [7.144, 5.593, 5.182], [2.264, 9.379, 8.556], [4.775, 6.766, 9.505], [2.872, 6.86, 5.801], [5.365, 10.351, 8.058], [1.636, 8.154, 10.953], [7.734, 9.245, 7.458], [1.783, 0.304, 10.75], [6.051, 6.814, 5.595], [10.239, 2.345, 10.419], [7.751, 3.126, 5.959], [4.81, 2.639, 13.019], [3.538, 2.517, 14.084], [4.708, 0.96, 18.705], [8.004, 5.674, 14.938], [1.903, 3.441, 7.045], [9.547, 3.282, 13.029], [0.908, 4.65, 6.522], [0.924, 4.146, 14.374], [3.585, 8.942, 15.152], [0.64, 10.018, 6.54], [0.274, 8.526, 6.048], [4.538, 0.976, 7.208], [0.42, 1.041, 9.91], [1.712, 7.989, 5.41], [5.998, 8.161, 11.674], [1.268, 7.79, 20.131], [2.593, 6.034, 22.032], [5.661, 0.481, 16.816], [10.566, 2.539, 21.826], [6.857, 0.444, 15.269], [2.594, 9.534, 22.035], [5.604, 2.522, 19.625], [2.327, 7.989, 18.334], [0.864, 9.557, 18.004], [10.443, 5.954, 19.721], [9.086, 0.434, 19.651], [4.059, 9.533, 23.432], [6.724, 0.79, 22.331], [7.839, 2.541, 22.033], [5.311, 6.039, 21.848], [6.724, 7.788, 22.331], [5.043, 2.384, 16.462], [5.354, 0.787, 23.805], [4.082, 10.133, 16.166], [8.17, 4.29, 23.849], [10.364, 9.514, 19.822], [3.665, 6.461, 18.807], [1.455, 4.62, 20.138], [7.836, 9.54, 22.036], [6.518, 0.832, 20.357], [4.059, 2.533, 23.433], [9.316, 2.538, 23.413], [10.608, 7.788, 23.78], [8.168, 0.791, 23.848], [10.565, 6.037, 21.826], [4.058, 6.033, 23.43], [5.311, 9.539, 21.849], [9.211, 7.724, 19.483], [2.615, 4.693, 18.516], [2.911, 7.783, 23.849], [3.583, 9.135, 19.178], [2.911, 4.283, 23.848], [5.355, 7.785, 23.806], [1.48, 0.783, 22.314], [2.696, 7.929, 16.181], [1.295, 1.218, 18.219], [1.479, 4.283, 22.311], [10.149, 2.254, 18.009], [2.911, 0.783, 23.854], [5.427, 5.832, 19.702], [9.316, 6.037, 23.413], [8.86, 2.459, 19.459], [1.102, 6.161, 17.948], [10.61, 4.285, 23.781], [9.276, 4.443, 19.529], [10.607, 0.788, 23.781], [5.355, 4.287, 23.807], [6.584, 6.142, 18.146], [5.312, 2.54, 21.85], [7.896, 8.2, 14.152], [4.891, 1.064, 12.58], [5.312, 9.762, 19.759], [6.281, 7.831, 20.159], [2.594, 2.532, 22.035], [7.522, 7.808, 18.401], [1.479, 7.784, 22.311], [9.315, 9.538, 23.413], [3.138, 2.637, 16.077], [7.838, 6.039, 22.034], [8.44, 7.884, 16.687], [6.622, 4.256, 20.288], [8.169, 7.788, 23.848], [6.724, 4.289, 22.332], [10.564, 9.538, 21.826], [4.351, 4.107, 19.347], [7.208, 2.434, 18.35], [2.896, 4.605, 16.43], [2.562, 2.709, 18.149], [7.532, 3.145, 15.7], [9.688, 5.376, 13.46], [10.162, 6.953, 15.021], [2.665, 0.763, 12.813], [10.647, 9.828, 15.195], [4.924, 8.394, 14.452], [2.556, 9.623, 14.082], [6.531, 9.702, 13.456], [7.933, 2.809, 11.147], [8.139, 0.21, 12.26], [1.617, 6.065, 15.464], [8.237, 5.725, 11.848], [4.186, 3.617, 11.79], [5.819, 6.149, 13.319], [1.786, 1.171, 16.28], [6.435, 9.482, 18.071], [9.856, 10.299, 10.054]]}, "run_times": ["melt and quench of 2 cells with the learned potential PET-MAD, 64 runs (162 atoms): 2,030 to 5,521 s each on 4 vCPUs (AMD EPYC, Intel Xeon).", "r²SCAN relaxation in VASP, 128 runs (162 atoms): 865 to 6,816 s each on 16 vCPUs (AMD EPYC, Intel Xeon).", "HSE06 single point in VASP, 4 runs (162 atoms): 1,138 to 2,024 s each on 16 vCPUs (AMD EPYC, Intel Xeon)."]}